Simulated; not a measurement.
{"formula": "CoGaRhO4", "space_group": "P4_122", "property": "orbital make-up of the electronic states", "method": {"name": "r²SCAN+U (U = 2.3 eV on Co), with Löwdin's projections of the states", "program": "our DFT code", "known_error": "In our tests on eleven compounds of Cr to Ni, VASP's U, which acts on other orbitals than our DFT code's, gave the d states 1 to 9 points more of the valence edge, in one made the lowest empty state another band's, and moved the d states' centre up by up to 0.4 eV and the anion's p down by up to 0.6 in the five where those were compared, while another choice of orbitals often changes a share by 10 to 60% of itself."}, "notes": ["Our DFT code projects the states on free atoms' orbitals, made orthogonal by Löwdin's method, and our own script averages over energy, so counts and shares are approximate.", "A shell's centre is the mean energy of the middle 80% of its filled states, over all its element's atoms, and its marks are the means around their 10% and 90% points. Its count includes its share of the bonds, so a formally empty shell has one too.", "What a shell has below the lowest energy that is counted, as in the 2s bands of N, O and F, is left out, so its count can be short.", "Energies are from the valence-band top, and states are counted down to −12 eV, or −17 for Ga 4s. A shell may have gaps between its marks, so its centre is a mean and needn't be a level. Weight in a distant band can pull a mark far out, and the centre too.", "The U lowers the filled states of the shell that it acts on and raises the empty ones, so these figures depend on its size.", "The shares of the highest filled and the lowest empty state are means over any states that are degenerate with them. Those within 0.3 eV can differ, since a flatter band nearby can outweigh that state.", "The rest of the states lies in shells that aren't named, such as most elements' outer s, or in no orbital, as between the atoms. Most metals' empty p shells aren't projected on, so their neighbours' counts and shares take in part of that weight.", "The remaining notes are on the crystal's structure and ground state.", "In our tests on oxides, the gap in r²SCAN with a U missed measured ones by 0.5 eV on average, and was about as often too wide as too narrow.", "r²SCAN+U can choose the wrong magnetic order, or give one to a crystal that really has none."], "caution": "The crystal's structure or ground state is in some doubt; see the notes after the results.", "structure": {"cell": {"a": 5.971, "c": 8.431}, "sites": [["Co", "4c", 0.2536, 0.2536, 0.375], ["Ga", "4a", 0, 0.2431, 0], ["Rh", "4b", 0.5, 0.2429, 0], ["O", "8d", 0.0161, 0.2428, 0.7636], ["O", "8d", 0.2432, 0.4702, 0.9917]], "relaxed_in": "r²SCAN+U (U = 2.3 eV on Co)", "starting_structure": "a calculated one from the Open Quantum Materials Database"}, "values": {"filled_shells": {"Co 3d": {"electrons_per_atom": 7.2, "centre_eV": -3.41, "lower_mark_eV": -6.1, "upper_mark_eV": -1.3}, "Ga 4s": {"electrons_per_atom": 0.5, "centre_eV": -6.76, "lower_mark_eV": -7.9, "upper_mark_eV": -1.6}, "Ga 4p": {"electrons_per_atom": 0.7, "centre_eV": -5.53, "lower_mark_eV": -6.9, "upper_mark_eV": -2.6}, "Rh 4d": {"electrons_per_atom": 7.3, "centre_eV": -2.05, "lower_mark_eV": -6.3, "upper_mark_eV": -0.2}, "O 2p": {"electrons_per_atom": 5.0, "centre_eV": -4.38, "lower_mark_eV": -6.9, "upper_mark_eV": -1.7}}, "shares_within_0.3_eV_of_the_valence_band_top_percent": {"Rh 4d": 73, "O 2p": 21, "Co 3d": 4, "Ga 4p": 1, "Ga 4s": 1, "the rest": 1}, "shares_within_0.3_eV_of_the_conduction_band_bottom_percent": {"Rh 4d": 46, "Co 3d": 18, "O 2p": 18, "Ga 4p": 3, "the rest": 15}, "shares_of_the_highest_filled_state_percent": {"Rh 4d": 72, "O 2p": 23, "Co 3d": 3, "Ga 4p": 1, "the rest": 1}, "shares_of_the_lowest_empty_state_percent": {"Rh 4d": 48, "O 2p": 16, "Co 3d": 14, "Ga 4p": 5, "the rest": 16}}, "ground_state": {"method": "r²SCAN+U", "program": "our DFT code", "energy_above_hull_meV_per_atom": 0, "magnetic_order": "antiferromagnetic"}, "notes_on_the_results": {"notes": ["The remaining notes are on the crystal's structure and ground state.", "The electrons with a U may settle in several states, and this is the lowest that a search found in this cell."]}, "run_times": {"this_property": ["Our DFT code, r²SCAN+U single point with density of states (28 atoms, 75 k-points, 700-point k-mesh for the density of states, spin-polarised): 3.6 min on 16 vCPUs (AMD EPYC)."]}}